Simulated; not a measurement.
{"formula": "Ac2RuO6", "space_group": "P2_1/c", "property": "orbital make-up of the electronic states", "method": {"name": "r²SCAN, with Löwdin's projections of the states", "program": "our DFT code", "known_error": "In our tests on 61 crystals, our DFT code and VASP agreed within 0.05 eV on a centre and 1 point on a share nine times in ten, but another choice of orbitals often changes a share by 10 to 60% of itself, and typically moves a centre by 0.1 eV, or by 0.3 for an early metal's d and 0.7 for a metal's p."}, "notes": ["Our DFT code projects the states on free atoms' orbitals, made orthogonal by Löwdin's method, and our own script averages over energy, so counts and shares are approximate.", "A shell's centre is the mean energy of the middle 80% of its filled states, over all its element's atoms, and its marks are the means around their 10% and 90% points. Its count includes its share of the bonds, so a formally empty shell has one too.", "What a shell has below the lowest energy that is counted, as in the 2s bands of N, O and F, is left out, so its count can be short.", "Energies are from the valence-band top, and states are counted down to −12 eV. A shell may have gaps between its marks, so its centre is a mean and needn't be a level. Weight in a distant band can pull a mark far out, and the centre too.", "The shares of the highest filled and the lowest empty state are means over any states that are degenerate with them. Those within 0.3 eV can differ, since a flatter band nearby can outweigh that state.", "The rest of the states lies in shells that aren't named, such as most elements' outer s, or in no orbital, as between the atoms. Most metals' empty p shells aren't projected on, so their neighbours' counts and shares take in part of that weight.", "The d shell of Ac is wide enough to take in part of the neighbours' states, so its weight in the filled states can be too high.", "The f shell of Ac is empty in the free atom, so its count is mixed in from other states, and its weight in the filled states depends much on the projection.", "The values leave out spin–orbit coupling.", "The remaining notes are on the crystal's structure and ground state.", "The magnetic orders were compared without spin–orbit coupling, which is strong on Ru, and can change which is lowest.", "r²SCAN can choose the wrong magnetic order, or give one to a crystal that really has none."], "caution": "The crystal's structure or ground state is in some doubt; see the notes after the results.", "values": {"filled_shells": {"Ac 6d": {"electrons_per_atom": 1.0, "centre_eV": -3.13, "lower_mark_eV": -5.4, "upper_mark_eV": -1.3}, "Ac 5f": {"electrons_per_atom": 0.4, "centre_eV": -2.56, "lower_mark_eV": -4.9, "upper_mark_eV": -1.1}, "Ru 4d": {"electrons_per_atom": 5.4, "centre_eV": -4.78, "lower_mark_eV": -5.8, "upper_mark_eV": -0.6}, "O 2p": {"electrons_per_atom": 4.7, "centre_eV": -2.55, "lower_mark_eV": -5.1, "upper_mark_eV": -1.0}}, "shares_within_0.3_eV_of_the_valence_band_top_percent": {"O 2p": 53, "Ru 4d": 38, "Ac 6d": 4, "Ac 5f": 2, "the rest": 3}, "shares_within_0.3_eV_of_the_conduction_band_bottom_percent": {"O 2p": 53, "Ru 4d": 39, "Ac 6d": 3, "Ac 5f": 2, "the rest": 3}, "shares_of_the_highest_filled_state_percent": {"O 2p": 58, "Ru 4d": 34, "Ac 5f": 2, "Ac 6d": 2, "the rest": 4}, "shares_of_the_lowest_empty_state_percent": {"O 2p": 49, "Ru 4d": 40, "Ac 6d": 5, "Ac 5f": 2, "the rest": 4}, "other_spins_edge_below_the_valence_band_top_eV": 0.79, "other_spins_edge_above_the_conduction_band_bottom_eV": 0.52, "top_and_bottom_have_opposite_spins": false}, "structure": {"cell": {"a": 5.6, "b": 6.523, "c": 9.129, "beta": 122.42}, "sites": [["Ac", "4e", 0.2834, 0.0939, 0.746], ["Ru", "2a", 0, 0, 0], ["O", "4e", 0.1257, 0.0418, 0.2355], ["O", "4e", 0.1881, 0.7392, 0.0568], ["O", "4e", 0.3393, 0.1436, 0.0452]], "relaxed_in": "r²SCAN", "starting_structure": "a calculated one from the Alexandria database"}, "ground_state": {"method": "r²SCAN", "program": "our DFT code", "energy_above_hull_meV_per_atom": 17, "magnetic_order": "ferromagnetic", "kind_of_order_is_decided_in_this_method": false}, "notes_on_the_results": {"notes": ["The remaining notes are on the crystal's structure and ground state.", "The magnetic order is undecided, since the lowest states are too close to rank with confidence.", "The gap depends on the order: in r²SCAN and on the same k-points, another state, with opposed spins and no net moment, has a gap of 0.20 eV.", "Without a U, the gap in r²SCAN of a compound with moments on an open d shell can be several times too narrow."]}, "run_times": {"this_property": ["Our DFT code, r²SCAN single point with density of states (18 atoms, 210 k-points, 720-point k-mesh for the density of states, spin-polarised): 4.7 min on 16 vCPUs (Intel Xeon)."]}}